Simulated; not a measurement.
{"formula": "Ba4In2Te2Se5", "space_group": "P4/mbm", "property": "point defect", "of": {"defect": "In vacancy"}, "method": {"name": "HSE06 supercell at one k-point, with the atoms held where r²SCAN+rVV10 left them after a search in PBEsol, and corrected for its size", "program": "VASP 6.6.1, with our DFT code for the band gap and the permittivities, and pydefect 0.10.1 for the correction", "known_error": "This sort of defect wasn't checked systematically, but donors' levels deeper than 0.1 eV were 0.3 eV from measured ones on average, and anion vacancies' 0.5 eV; it binds localised holes less deeply than our study in r²SCAN, by up to 2 eV in the widest gaps."}, "notes": ["Charges from +3 to −3 were calculated, in a supercell of 52 atoms whose images lie 12.2 Å apart. There, at one mean-value k-point, away from Γ, VASP relaxed 42 defect structures with PBEsol, and then, with r²SCAN+rVV10, the best at each charge that the defect held. A relaxation stops, often at its first step in the second functional, once it is predicted to gain under 4 meV more in the first or 8 meV in the second, and that gain is counted. One that runs out of steps may have up to 50 meV left. The size correction (after Kumagai and Oba) uses a static permittivity of 13.3 to 14.2 by axis.", "Only the nearest neighbours are listed, so longer bonds may be left out.", "The remaining notes are on the crystal's structure and ground state.", "The gap in r²SCAN+rVV10 is typically 20 to 30% too narrow, by our tests.", "With spin–orbit coupling a gap in r²SCAN+rVV10 is usually too narrow, so it needn't be nearer the real one than the gap without."], "caution": "Some of these results are doubtful; see the notes after them.", "structure": {"cell": {"a": 8.605, "c": 11.338}, "sites": [["Ba", "4e", 0, 0, 0.2867], ["Ba", "4g", 0.155, 0.655, 0], ["In", "4f", 0, 0.5, 0.345], ["Te", "4h", 0.1815, 0.6815, 0.5], ["Se", "2a", 0, 0, 0], ["Se", "8k", 0.3408, 0.8408, 0.1977]], "relaxed_in": "r²SCAN+rVV10", "starting_structure": "a calculated one from the Materials Project"}, "values": {"host_band_gap_eV": 2.67, "stable_charges": [3, 1, -1, -3], "transition_levels": [{"charges": "+3/+1", "above_valence_band_eV": 0.21, "below_conduction_band_eV": 2.45}, {"charges": "+1/-1", "above_valence_band_eV": 0.94, "below_conduction_band_eV": 1.72}, {"charges": "-1/-3", "above_valence_band_eV": 1.51, "below_conduction_band_eV": 1.15}]}, "ground_state": {"method": "r²SCAN+rVV10", "program": "our DFT code", "energy_above_hull_meV_per_atom": 0, "magnetic_order": "none"}, "notes_on_the_results": {"notes": ["VASP then ran HSE06 on eight of the defect's structures and on the perfect cell, with the atoms held. Those are the states that were stable in r²SCAN or might become so, and the hybrid hasn't tested any other charge. The valence-band top is the perfect cell's highest level, moved by r²SCAN's step from its k-point to the true top, and the gap of 2.7 eV is HSE06's by our DFT code. These values leave out spin–orbit coupling, which narrows the ground state's gap by 0.14 eV.", "As the Fermi level rises through the gap, the defect's charge goes from +3 to +1, then −1, then −3. (+3/+1) lies 0.21 eV above the valence-band top and 2.45 eV below the conduction-band bottom. It takes more than one electron at once (negative U), and there the charge +2 lies 0.22 eV higher. (+1/−1) lies 0.94 eV above the valence-band top and 1.72 eV below the conduction-band bottom. It takes more than one electron at once (negative U), and there the charge 0 lies 0.25 eV higher. (−1/−3) lies 1.51 eV above the valence-band top and 1.15 eV below the conduction-band bottom. It takes more than one electron at once (negative U), and there the charge −2 lies 0.11 eV higher.", "Counting from the valence-band top, the study from r²SCAN+rVV10's energies, in the same gap, has (+3/+1) at 0.12 eV; (+1/−1) at 0.83 eV; (−1/−2) unsettled at 1.28 eV; (−2/−3) at 1.54 eV. That study's energy at a charge of −2 isn't plain r²SCAN's, whose self-interaction tends to spread a carrier. The trapped hole's energy is taken from its orbital, as calculated in the same structure without that carrier.", "At a charge of −3, its 2 nearest Se (at first 2.56 Å away) move by under 0.05 Å on average, and its 2 nearest Te (at first 2.82 Å away) move about 0.15 Å outwards. At a charge of −1, its 2 nearest Se (at first 2.56 Å away) move about 0.55 Å inwards, and its 2 nearest Te (at first 2.82 Å away) move about 0.15 Å outwards, and two Se have formed a bond of 2.40 Å. At a charge of +1, one Se atom nearby moves 1.0 Å towards the site, and then has 1 Te at 2.60 Å and 1 In at 2.71 Å, while 3 other Se atoms move 0.7 to 0.8 Å, and 4 atoms have between them formed 1 Se–Se bond of 2.40 Å and 1 Se–Te bond of 2.60 Å. At a charge of +3, one Se atom nearby moves 2.1 Å, into the empty site, and then has 1 Se at 2.36 Å and 1 Te at 2.61 Å, and 5 atoms have between them formed 1 Se–Se bond of 2.36 Å and 2 Se–Te bonds of 2.61 to 2.69 Å.", "With self-interaction taken out, the study in r²SCAN traps a hole 1.54 eV from the valence-band top, at a charge of −2. Methods can differ by half an eV or more on such a carrier, even on one structure.", "At a charge of −1 or above, the vacancy's holes can bond the anions around it in many ways. So further starting structures brought those anions together, or moved one towards the empty site. The most promising new structures, if any, were also relaxed in r²SCAN+rVV10, and count where it finds them clearly lower. A still lower one isn't ruled out. That near the valence-band top, and at so high a charge, (+3/+1) may not lie in the gap at all, given the error of the correction for the cell's size.", "HSE06 often makes so wide a gap too narrow, by a few tenths of an eV or, in the widest, by over 2 eV, so levels may lie further from one edge or both than is given, and one just inside the true gap may be missed.", "The remaining notes are on the crystal's structure and ground state.", "The ground state's band edges weren't searched for again with spin–orbit coupling, so its gap with that may be too wide."]}, "run_times": {"this_property": ["Our DFT code, r²SCAN single point, 2 runs (26 atoms): 15 s (18 k-points) and 37 s (54 k-points) on 4 vCPUs (Intel Xeon 6975P-C).", "Our DFT code, r²SCAN single point with band energies, 3 runs (26 atoms, 18 k-points): from 27 s (bands at 4 k-points) to 97 s (bands at 16 k-points) on 4 vCPUs, summing to 2.8 min.", "Our DFT code, r²SCAN single point with band energies (26 atoms, 18 k-points, bands at 25 k-points): 4 s on one H100 GPU.", "Our DFT code, HSE06 single point with band energies (26 atoms, 18 k-points, bands at 3 k-points): 3.9 min on 32 vCPUs (AMD EPYC).", "Our DFT code, r²SCAN single point with band energies (26 atoms, 32 k-points, bands at 4 k-points): 33 s on 4 vCPUs (Intel Xeon 6975P-C).", "Our DFT code, r²SCAN DFPT Γ-point phonons, permittivity and Born charges with their ground state (26 atoms, 36 k-points, further k-points of its own for the field's response): 2.1 min on 16 vCPUs (AMD EPYC).", "pydefect, finite-size charge corrections, 61 runs: 2 to 3 s each on 4 vCPUs, summing to 2.2 min.", "Its runs, timed or not, include those on the perfect crystal, and the semilocal search for the defect's structures."]}}